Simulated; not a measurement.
{"formula": "CsIO3", "space_group": "R3m", "property": "the band gap in LAK, TASK, mTASK or HLE17, semilocal stand-ins for a hybrid", "method": {"name": "a meta-GGA made for gaps, starting from the crystal as relaxed in r²SCAN", "program": "VASP 6.6.1", "settings": {"functional": "mTASK"}, "run_in": "mTASK", "in_general": "Each meta-GGA is self-consistent on the ground state's structure and magnetic order, without spin–orbit coupling. Against measured gaps, our mean signed errors for s–p semiconductors and for insulators over 4.5 eV were: TASK +0.1 and −0.5 eV, mTASK +0.4 and +0.5, LAK −0.2 and −2.4, HLE17 −0.3 and −1.7, and r²SCAN −0.6 and −2.5. All were low for oxides with empty d shells, and TASK averaged −0.7 in oxides and fluorides. VASP gives the levels, and our own scripts find the band edges. Any check in GPAW calls Libxc through a wrapper of our own for LAK and HLE17, and makes some of its PAW files afresh."}, "values": {"band_gap_in_mTASK_in_eV": 4.36, "excess_of_the_least_direct_gap_over_the_band_gap_in_mTASK_in_eV": 0}, "structure": {"cell": {"a": 6.632, "c": 8.122}, "sites": [["Cs", "3a", 0, 0, 0], ["I", "3a", 0, 0, 0.4823], ["O", "9b", 0.1399, 0.8601, 0.3787]], "relaxed_in": "r²SCAN", "starting_structure": "a calculated one from the Open Quantum Materials Database"}, "notes_on_the_results": {"notes": ["Band gap in mTASK, by VASP, on the structure that r²SCAN gave: 4.36 eV, direct, at the zone-boundary point k = (0, 1, 0.5). Here k is in the reciprocal axes of the conventional cell.", "Band gap in r²SCAN itself, by our DFT code in the ground state: 3.51 eV, direct, at the zone-boundary point k = (0, 1, 0.5)."]}, "run_times": {"this_calculation": ["VASP, mTASK ground state and band-edge search (5 atoms, 108 k-points): 40 s on 16 vCPUs (AMD EPYC)."]}}